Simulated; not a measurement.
{"formula": "Rb2Th(BO3)2", "space_group": "R-3m", "property": "Bader charges", "method": {"name": "r²SCAN, with Bader's analysis of the density", "program": "our DFT code", "known_error": "In our tests on over 100 crystals, our DFT code's and VASP's mean charges of an element differed by 0.01 e in the median, and by about 0.3 e at most, in perchlorates, where our DFT code's match a calculation with all the electrons."}, "notes": ["A Bader charge is not an oxidation state: in a salt it's usually smaller, and in an alloy it also counts how the atoms share the space.", "Our own script averages the atoms' charges, and gives any maximum of the density on a bond between two like atoms of a non-metal or metalloid to those atoms.", "The values leave out spin–orbit coupling.", "The remaining notes are on the crystal's structure and ground state.", "The gap in r²SCAN is typically 20 to 30% too narrow, by our tests."], "values": {"mean_charges_e": {"Rb": 0.86, "Th": 2.83, "B": 2.41, "O": -1.56}, "mean_basin_volumes_Å3": {"Rb": 24.1, "Th": 18.3, "B": 1.7, "O": 17.0}}, "structure": {"cell": {"a": 5.586, "c": 19.109}, "sites": [["Rb", "6c", 0, 0, 0.2077], ["Th", "3a", 0, 0, 0], ["B", "6c", 0, 0, 0.4064], ["O", "18h", 0.1427, 0.8573, 0.5938]], "relaxed_in": "r²SCAN", "starting_structure": "a calculated one from the Alexandria database"}, "ground_state": {"method": "r²SCAN", "program": "our DFT code", "energy_above_hull_meV_per_atom": 22, "magnetic_order": "none"}, "run_times": {"this_property": ["Our DFT code, r²SCAN single point with Bader charges (11 atoms, 245 k-points): 21 s on 4 vCPUs (Intel Xeon)."]}}